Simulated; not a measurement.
{"formula": "AlN", "space_group": "P6_3mc", "property": "a dopant's or impurity's charge states, levels and formation energy", "of": {"defect": "interstitial K"}, "series": ["Guests between the atoms in AlN (P6_3mc)", "K between the atoms in different crystals"], "results": {"r²SCAN": {"method": {"name": "r²SCAN supercell at one k-point, searched from several starting structures in PBEsol, corrected for its size, and set against HSE06's band edges, with the energies of the states that are stable or nearly so from a larger supercell of 156 atoms", "program": "VASP 6.6.1 for the supercells and the alignment of the band edges, and our DFT code for the host's permittivities, gap in HSE06 and competing phases, with our own scripts for the search, the relaxations and the size correction", "known_error": "As it's run here, against 10 measured levels of interstitials (all in Si or Ge), this method was 0.08 eV off on average, or 7% of the gap (18% at worst), where guessing mid-gap is 27% off. Any that it didn't find in the gap (2) count as at its edge. That passed our mark. The tests of the method as it's run here weren't blind: the calculation, and our rules for which values count, were refined after results on those cases had been seen, though nothing was fitted to them. Formation energies were checked only for 8 interstitial 3d metals in Si, and were 0.43 eV (16%) from measured ones on average, and mostly too low.", "formation_energies": "They are VASP's, all raised by 0.05 eV, which is our DFT code's difference from it on single points at a charge of +1, each with its own elements. That is because VASP's PAW files here are lighter."}, "values": {"host_band_gap_in_HSE06_eV": 5.6, "stable_charges": null, "transition_levels": [{"charges": "+1/0", "above_valence_band_eV": null, "below_conduction_band_eV": null}], "formation_energy_with_fermi_level_at_valence_band_top_eV": {"+1": 6.23, "0": null}, "formation_energy_with_fermi_level_in_mid_gap_eV": 9.03, "growth_for_these_energies": {"favours_the_defect": "most", "chemical_potentials_from_elements_at_0_K_eV": {"K": 0.0}, "in_equilibrium_with": ["elemental K"]}}, "bader_charges": {"method": "Bader's partition of r²SCAN's density in our DFT code, on VASP's structures and spins, in units of e. They are usually much smaller than formal charges.", "doubt": "For this defect, or for many in silicon, our DFT code warned of the partition, or left some electrons in basins without a nucleus. So all these charges may be far off.", "by_the_cell's_charge": {"+1": {"guest": 0.59, "nearest_neighbours": [{"element": "Al", "count": 3, "mean_charge": 2.49, "in_the_perfect_crystal": 2.5}, {"element": "N", "count": 4, "mean_charge": -2.45, "in_the_perfect_crystal": -2.5}]}, "−1": {"guest": 0.57, "nearest_neighbours": [{"element": "Al", "count": 5, "mean_charge": 2.42, "in_the_perfect_crystal": 2.5}, {"element": "N", "count": 6, "mean_charge": -2.47, "in_the_perfect_crystal": -2.5}]}}}, "second_code": {"method": "Our DFT code repeated the stable states in r²SCAN as single points on VASP's structures and spins, with its own PAW files and its own energies of the elements. It then searched each for a lower electronic state, with the spin free and the atoms held. The structures, the band edges, any change in a larger supercell and any hydrogen-like estimate are taken from the first calculation, so those aren't checked.", "formation_energy_from_the_elements_in_mid_gap": {"VASP_eV": 8.98, "dft_eV": 9.03, "difference_as_percent": 0.5}, "search_by_charge": {"+1": "It found no state more than 0.05 eV lower.", "−1": "It found no state more than 0.05 eV lower."}}}, "HSE06": {"method": {"name": "HSE06 supercell at one k-point, with the atoms relaxed from where r²SCAN left them after a search in PBEsol, and corrected for its size, with r²SCAN's changes of energy in a larger supercell of 156 atoms", "program": "Our DFT code, after the semilocal runs in VASP 6.6.1, with our own scripts for the search, the relaxations and the size correction", "known_error": "As it's run here, against 9 measured levels of interstitials (all in Si or Ge), this method was 0.13 eV off on average, or 12% of the gap (28% at worst), where guessing mid-gap is 26% off. Any that it didn't find in the gap (2) count as at its edge. That missed our pass mark, since it lacked over a fifth of the levels. It gave no value for 1 more. The tests of the method as it's run here weren't blind: the calculation, and our rules for which values count, were refined after results on those cases had been seen, though nothing was fitted to them."}, "values": {"host_band_gap_eV": 5.6, "stable_charges": null, "transition_levels": null}}, "DD-RSH-CAM": {"method": {"name": "DD-RSH-CAM supercell at one k-point, with the atoms relaxed from where r²SCAN left them after a search in PBEsol, and corrected for its size, with r²SCAN's changes of energy in a larger supercell of 156 atoms", "program": "Our DFT code, after the semilocal runs in VASP 6.6.1, with our own scripts for the search, the relaxations and the size correction", "known_error": "As it's run here, against 9 measured levels of interstitials (all in Si or Ge), this method was 0.23 eV off on average, or 20% of the gap (54% at worst), and mostly too high, where guessing mid-gap is 26% off. Any that it didn't find in the gap (2) count as at its edge. That missed our pass mark, since it lacked over a fifth of the levels. It gave no value for 1 more. The tests of the method as it's run here weren't blind: the calculation, and our rules for which values count, were refined after results on those cases had been seen, though nothing was fitted to them."}, "values": {"host_band_gap_eV": 6.4, "stable_charges": null, "transition_levels": null}}}, "agreement": "No functional gave this defect settled charges or levels, so there are none to compare.", "formation_energy_from_the_elements_in_mid_gap": {"about": "The guest comes from its element at 0 K, and any atom that it replaces returns to its own, so no compound limits their chemical potentials. The Fermi level is in the middle of HSE06's gap, and each method has its own lowest charge there. The elements have r²SCAN's structures and magnetic orders in each method, but for weak moments and moves worth under 0.05 eV, and any change that r²SCAN found in a larger supercell is added in each. Unless it's noted otherwise, the r²SCAN and rev-vdW-DF2 values are VASP's, shifted by our DFT code's difference from it on single points in r²SCAN. The HSE06 value comes from the same code and supercells as its levels, with no dispersion forces. The rev-vdW-DF2 value comes from single points in VASP on r²SCAN's structures and spins, at each charge within 0.5 eV of the lowest in r²SCAN. HSE06's and rev-vdW-DF2's formation energies haven't been checked against measurements.", "r²SCAN": {"program": "VASP, shifted towards our DFT code", "charge": 1, "energy_eV": 9.03}, "HSE06": {"no_value": "It isn't settled in this method."}, "rev-vdW-DF2": {"program": "VASP, shifted towards our DFT code", "charge": 1, "energy_eV": 8.89}, "agreement": {"on_the_sign": "they agree", "spread_eV": 0.14, "spread_as_percent_of_the_mean_size": 2}}, "explaining_quantities": {"about": "These are for the first supercell, and the charges that came out stable, except those whose energy is only an estimate. Each functional relaxes from the last one's structure, and stops once it's predicted to gain under 8 meV more (16 in r²SCAN, after its first step), so distances may be a few hundredths of an Å off its own minimum, or still the last one's. One k-point can split bonds that should be equal, by as much as 6% for a soft centre in a narrow gap, and so a splitting of that size doesn't show a real distortion. A guest's move off its site may be false too. Orbitals are Kohn–Sham ones at the supercell's one k-point, which misses the band edges, and count from that functional's own valence-band top with no correction for the cell's charge, so they aren't transition levels. The nearest atoms needn't all be bonded.", "host_band_edges_on_r²SCAN's_structure_with_the_mean_potentials_aligned": {"r²SCAN": {"valence_band_top_eV": 0.0, "conduction_band_bottom_eV": 4.91}, "HSE06": {"valence_band_top_eV": -0.65, "conduction_band_bottom_eV": 4.95}}, "host_static_permittivity_in_r²SCAN_principal_values": [7.8, 7.8, 9.2], "r²SCAN": {"moments_and_shares": "within VASP's atomic spheres", "by_charge": {"+1": {"is_settled": false, "nearest_atoms_Å": {"N": [2.17, 2.39, 2.4, 2.65, 2.67], "Al": [2.24, 2.56, 2.57]}, "largest_move_of_a_host_atom_Å": 1.23, "the_cell's_moment_μB": 0, "highest_filled_orbital": {"eV": 0.33, "percent_on_the_guest": 10}, "lowest_empty_orbital": {"eV": 5.42, "percent_on_the_guest": 9}}, "-1": {"is_settled": false, "nearest_atoms_Å": {"N": [2.24, 2.32, 2.33, 2.53, 2.55, 2.57], "Al": [2.43, 2.54, 2.56, 2.56, 2.56]}, "largest_move_of_a_host_atom_Å": 1.25, "the_cell's_moment_μB": 0, "highest_filled_orbital": {"eV": 3.23, "percent_on_the_guest": 0}, "lowest_empty_orbital": {"eV": 5.36, "percent_on_the_guest": 3}}}}, "HSE06": {"moments_and_shares": "Hirshfeld's and Voronoi's, in our DFT code", "by_charge": {"+1": {"is_settled": false, "nearest_atoms_Å": {"N": [2.16, 2.39, 2.4, 2.64, 2.67], "Al": [2.24, 2.56, 2.57]}, "largest_move_of_a_host_atom_Å": 1.23, "the_cell's_moment_μB": 0, "highest_filled_orbital": {"eV": 0.29, "percent_on_the_guest": 4}, "lowest_empty_orbital": {"eV": 6.15, "percent_on_the_guest": 3}}, "-1": {"is_settled": false, "nearest_atoms_Å": {"N": [2.23, 2.32, 2.33, 2.54, 2.55, 2.55], "Al": [2.44, 2.54, 2.56, 2.57, 2.57]}, "largest_move_of_a_host_atom_Å": 1.24, "the_cell's_moment_μB": 0, "highest_filled_orbital": {"eV": 3.34, "percent_on_the_guest": 0}, "lowest_empty_orbital": {"eV": 6.05, "percent_on_the_guest": 1}}}}, "DD-RSH-CAM": {"moments_and_shares": "Hirshfeld's and Voronoi's, in our DFT code", "by_charge": {"+1": {"is_settled": false, "nearest_atoms_Å": {"N": [2.16, 2.39, 2.4, 2.64, 2.67], "Al": [2.24, 2.56, 2.56]}, "largest_move_of_a_host_atom_Å": 1.22, "the_cell's_moment_μB": 0, "highest_filled_orbital": {"eV": 0.24, "percent_on_the_guest": 4}, "lowest_empty_orbital": {"eV": 7.05, "percent_on_the_guest": 3}}, "-1": {"is_settled": false, "nearest_atoms_Å": {"N": [2.24, 2.32, 2.33, 2.54, 2.55, 2.57], "Al": [2.44, 2.54, 2.55, 2.56, 2.56]}, "largest_move_of_a_host_atom_Å": 1.24, "the_cell's_moment_μB": 0, "highest_filled_orbital": {"eV": 3.54, "percent_on_the_guest": 0}, "lowest_empty_orbital": {"eV": 6.99, "percent_on_the_guest": 1}}}}}, "structure": {"host": {"relaxed_in": "r²SCAN", "relaxed_by": "our DFT code", "cell": {"a": 3.107, "c": 4.979}, "sites": [["Al", "2b", "1/3", "2/3", 0], ["N", "2b", "1/3", "2/3", 0.3816]], "starting_structure": "a measured one from the Crystallography Open Database"}, "defect_in_r²SCAN": {"supercell_vectors_Å": [[7.768, 2.691, -4.979], [-1.554, 8.072, -4.979], [7.768, 2.691, 4.979]], "the_16_nearest_atoms_from_the_guest_by_charge_Å": {"+1, not settled": [["N", -0.62, -0.35, 2.05], ["Al", -0.63, -0.35, -2.12], ["N", 1.0, -1.28, -1.76], ["N", -0.63, 1.52, -1.75], ["Al", 1.01, -1.32, 1.94], ["Al", -0.66, 1.54, 1.94], ["N", 0.86, 2.29, 1.01], ["N", 2.44, -0.39, 1.02], ["Al", 0.91, 2.38, -0.98], ["Al", 2.53, -0.4, -0.98], ["N", -2.17, -1.23, -1.64], ["Al", -2.21, -1.26, 1.83], ["N", 2.45, 1.43, -1.47], ["Al", 2.44, 1.43, 1.61], ["N", 0.94, -2.97, 1.02], ["Al", 0.95, -3.0, -0.95]], "-1, not settled": [["N", -0.01, 0.91, 2.04], ["N", 1.62, 0.04, -1.66], ["N", -1.64, 0.05, -1.67], ["Al", -0.05, 1.43, -1.96], ["N", -0.03, 2.49, -0.45], ["Al", 1.65, 0.0, 1.94], ["N", -1.58, -1.69, 1.07], ["Al", -1.63, -1.74, -0.92], ["Al", 1.62, -1.75, -0.92], ["Al", -1.67, 0.02, 1.94], ["N", 1.56, -1.73, 1.08], ["N", -0.02, -2.57, -1.41], ["Al", -0.02, 2.69, 1.48], ["Al", -0.02, -2.66, 1.66], ["Al", 3.07, 0.91, -0.88], ["Al", -3.08, 0.92, -0.85]]}}}, "notes": {"on all the methods": ["Charges from +1 to −1 were calculated, in a supercell of 64 atoms whose images lie 9.6 Å apart. There, at one mean-value k-point, away from Γ, VASP relaxed 48 defect structures with PBEsol, and then, with r²SCAN, the best at each charge that the defect held. A relaxation stops, often at its first step in the second functional, once it is predicted to gain under 4 meV more in the first or 8 meV in the second (16 after its first step), and that gain is counted. One that runs out of steps may have up to 50 meV left. The size correction (after Kumagai and Oba) uses a static permittivity of 7.8 to 9.2 by axis. Of the structures in PBEsol, 36 began from random places, at charges of +1, 0 and −1. Where PBEsol left other forms near the best there, the lowest few were relaxed in r²SCAN too. Last, one in PBEsol began from the best structure of a nearby charge. That stage, with its finds carried to nearby charges, lowered the first supercell's own state by 0.29 eV at −1. Since the first supercell's size can decide between close structures, three more of them, at a charge of −1, were relaxed in r²SCAN in a larger one too. No clearly lower state came of that.", "Only its likeliest places and some random ones were calculated, so a lower one may have been missed.", "A guest that takes a host atom's site, and leaves that atom between the others, can count as this defect too, but the search often misses such forms. The values aren't compared with those of the two as separate defects, which may cost less.", "Only the nearest neighbours are listed, so longer bonds may be left out.", "Every value leaves out spin–orbit coupling, which in r²SCAN hardly changes the host's gap.", "The host was relaxed with its symmetry kept. On a coarser k-mesh that both codes took, VASP's gap with the supercell's PAW files differs from our DFT code's in HSE06 by −0.013 eV (−0.2%), and in DD-RSH-CAM by −0.056 eV (−0.9%). The conduction-band bottom is set by our DFT code's gap, so depths below it from VASP's cells would change by as much against VASP's own.", "DD-RSH-CAM's share of exact exchange comes from the electronic permittivity in r²SCAN, and wasn't made self-consistent. Fitted to the screening in the random-phase approximation on r²SCAN's bands, its inverse range is 1.43 Å⁻¹.", "The search can still miss a lower structure. In 91 settled defects of a random sample, twelve further random starting structures at each charge that they held lowered the least energy at some Fermi level by over 0.1 eV in 11, in r²SCAN's first supercell. The median of those falls was 0.4 eV (17% of the gap), and the largest 1.9 eV. Counting unstable charges too, 27 of 424 states fell by over 0.1 eV. This record's values include no such further random structures.", "At a charge of −1, the stage with random starts replaced the search's earlier state, for a gain of under 0.5 eV. That earlier state may not have gone on to any larger supercell or hybrid, where it could be the lower. ", "To scale any error here, 0.1 eV is 1.8% of this crystal's gap in HSE06. The tests and other runs of ours that the methods' notes cite mostly used earlier builds of the programs."], "on r²SCAN": ["Aligned by the mean electrostatic potential, HSE06's valence-band top lies 0.65 eV below r²SCAN's, and its conduction-band bottom 0.04 eV above r²SCAN's, whose gap is 4.91 eV with the supercell's settings. Unless it is said below, a deep level stays put while those edges move, so its depth changes by that edge's shift.", "With r²SCAN, VASP also relaxed the states that are stable or nearly so in a larger supercell, of 156 atoms whose images lie 12.3 Å apart, and corrected them likewise. That changed their energies by +0.41 eV at +1 and +0.43 eV at −1. The results include those changes, while the structures are the first cell's. Any other charge takes the change of the nearest one that was repeated. Counting from the valence-band top, the first cell alone gave (+1/−1) unsettled at 5.15 eV. A still larger cell might move the formation energy by up to as much again, either way.", "The level (+1/0) isn't settled: at a charge of 0, the search for a trapped electron found, as its lowest, one that has at most a quarter of its orbital on any one atom, and whose depth this method can't give.", "At a charge of +1, it has 4 N at 2.17 to 2.65 Å and 3 Al at 2.24 to 2.57 Å, and one Al atom has moved 1.2 Å away from it. At a charge of −1, it has 6 N at 2.24 to 2.57 Å and 5 Al at 2.43 to 2.56 Å, and one Al atom has moved 1.2 Å away from it.", "At a charge of −1 the defect has more electrons than its kind usually holds. The extra electrons may be trapped on the host's atoms beside it, and no run shows whether they would be lower if trapped far away. The search stops at a charge of −1, though the defect may have room for more electrons. So a level may be missing, and the formation energy too high where the Fermi level is high.", "These further numbers aren't settled. A state at a charge of 0 isn't counted, since a carrier might trap itself more deeply. If it is counted, then by r²SCAN's own states, at +1, 0 and −1, (+1/0) lies 0.45 eV below the conduction-band bottom, and (0/−1) lies 0.42 eV below the conduction-band bottom. At a charge of 0 the search for a trapped electron found one that is bound by 0.88 eV, but only 14% of it lies on its leading atom. The distortion that traps the electron costs 1.49 eV, so that its light would peak at 3.23 eV.", "A charge more negative than 0 would be unusual for this defect, and isn't counted. Whether a charge more negative than 0 is stable isn't known, since that turns on an energy that this method can't give.", "These numbers aren't settled, and are only for information. The charges that came out stable are +1 and −1. With the Fermi level at the valence-band top, the formation energy came out at 11.76 eV or less at a charge of 0 and 16.55 eV at −1. A bound isn't a run's energy, but that of the next charge with a weakly bound carrier added. Counted from the valence-band top, the runs put the level (+1/−1) at 5.16 eV.", "HSE06 often makes so wide a gap too narrow, by a few tenths of an eV or, in the widest, by over 2 eV, so levels may lie further from one edge or both than is given, and one just inside the true gap may be missed. The edges' error also passes into the formation energies of charged states, and of those with a shallow or localised carrier.", "The chemical potentials rest on energies at 0 K in r²SCAN, by our DFT code, of the elements, the host and any competing phases, each relaxed within its symmetry and searched for lower magnetic states in small cells. Those phases were picked from lists of known and predicted crystals by earlier calculations and learned potentials' estimates, so one may have been missed. Unmeasured cells that seem to be only the host with a little of the guest weren't counted."], "on HSE06": ["Our DFT code then relaxed the perfect cell and three of the defect's structures in HSE06, on the same lattice. The perfect cell's atoms hardly moved. The valence-band top and the gap of 5.60 eV are HSE06's by our DFT code for the crystal's own cell, whose atoms were relaxed likewise, but on a k-mesh and with its symmetry kept. That hardly changed the gap.", "The study in r²SCAN has these doubts. A charge more negative than 0 would be unusual for this defect, and isn't counted. Whether a charge more negative than 0 is stable isn't known, since that turns on an energy that this method can't give. The hybrid started only from its structures, so a level beside a charge of −1 isn't settled here either.", "At each structure's end our DFT code searched for a lower electronic state, with the net spin free. The atoms were held in that search, so it can miss a state that is lower only once they have moved. For the states that count it found none more than 0.03 eV lower.", "With r²SCAN, VASP also relaxed the states that are stable or nearly so in a larger supercell, of 156 atoms whose images lie 12.3 Å apart, and corrected them likewise. That changed their energies by +0.41 eV at +1 and +0.43 eV at −1. HSE06 wasn't run in that cell, and its energies at those charges are given the same changes. Any other charge takes the change of the nearest one that was repeated.", "As the Fermi level rises through the gap, the defect's charge seems to go from +1 to −1. (+1/−1) isn't settled: at a charge of 0, the search for a trapped electron found, as its lowest, one that has at most a quarter of its orbital on any one atom, and whose depth this method can't give. Whatever that state's energy, the charges +1 and −1 cross 5.03 eV above the valence-band top and 0.57 eV below the conduction-band bottom, so the donor level is at least that deep. The charge of −1 may not be stable at all, since the state at a charge of 0 may lie lower.", "Counting from the valence-band top, the study from r²SCAN's energies, in the same gap, has (+1/−1) unsettled at 5.16 eV. Not all of that study's levels are settled.", "At a charge of +1, it has 3 N at 2.16 to 2.40 Å and 3 Al at 2.24 to 2.57 Å, and one Al atom has moved 1.2 Å away from it. At a charge of −1, it has 6 N at 2.23 to 2.55 Å and 5 Al at 2.44 to 2.57 Å, and one Al atom has moved 1.2 Å away from it.", "The defect's own relaxation in HSE06 gained 0.01 eV at +1 and 0.01 eV at −1.", "At a charge of −1 the defect has more electrons than its kind usually holds. The extra electrons may be trapped on the host's atoms beside it, and no run shows whether they would be lower if trapped far away. The search stops at a charge of −1, though the defect may have room for more electrons. So a level may be missing where the Fermi level is high.", "These further numbers aren't settled. A state at a charge of 0 isn't counted, since a carrier is held only weakly or loosely, and a distortion that wasn't calculated might trap it. If it is counted, then by HSE06's own states, at +1, 0 and −1, the metastable (+1/0) lies 0.45 eV below the conduction-band bottom, and the uncounted state at a charge of 0 misses being stable by 0.12 eV.", "HSE06 often makes so wide a gap too narrow, by a few tenths of an eV or, in the widest, by over 2 eV, so levels may lie further from one edge or both than is given, and one just inside the true gap may be missed."], "on DD-RSH-CAM": ["Our DFT code then relaxed the perfect cell and three of the defect's structures in DD-RSH-CAM, on the same lattice. The perfect cell's atoms hardly moved. The valence-band top and the gap of 6.40 eV are DD-RSH-CAM's by our DFT code for the crystal's own cell, whose atoms were relaxed likewise, but on a k-mesh and with its symmetry kept. That hardly changed the gap. DD-RSH-CAM's share of exact exchange falls from 100% at short range to 24% at long range, which is the inverse of the crystal's electronic permittivity, and is half way between at 0.3 Å.", "The study in r²SCAN has these doubts. A charge more negative than 0 would be unusual for this defect, and isn't counted. Whether a charge more negative than 0 is stable isn't known, since that turns on an energy that this method can't give. The hybrid started only from its structures, so a level beside a charge of −1 isn't settled here either.", "At each structure's end our DFT code searched for a lower electronic state, with the net spin free. The atoms were held in that search, so it can miss a state that is lower only once they have moved. For the states that count it found none more than 0.03 eV lower.", "With r²SCAN, VASP also relaxed the states that are stable or nearly so in a larger supercell, of 156 atoms whose images lie 12.3 Å apart, and corrected them likewise. That changed their energies by +0.41 eV at +1 and +0.43 eV at −1. DD-RSH-CAM wasn't run in that cell, and its energies at those charges are given the same changes. Any other charge takes the change of the nearest one that was repeated.", "As the Fermi level rises through the gap, the defect's charge seems to go from +1 to −1. (+1/−1) isn't settled: at a charge of 0, the search for a trapped electron found, as its lowest, one that has at most a quarter of its orbital on any one atom, and whose depth this method can't give. Whatever that state's energy, the charges +1 and −1 cross 5.63 eV above the valence-band top and 0.77 eV below the conduction-band bottom, so the donor level is at least that deep. The charge of −1 may not be stable at all, since the state at a charge of 0 may lie lower.", "Counting from the valence-band top, the study from r²SCAN's energies, in HSE06's gap of 5.6 eV, has (+1/−1) unsettled at 5.16 eV. Not all of that study's levels are settled.", "At a charge of +1, it has 3 N at 2.16 to 2.40 Å and 3 Al at 2.24 to 2.56 Å, and one Al atom has moved 1.2 Å away from it. At a charge of −1, it has 6 N at 2.24 to 2.57 Å and 5 Al at 2.44 to 2.56 Å, and one Al atom has moved 1.2 Å away from it.", "The defect's own relaxation in DD-RSH-CAM gained 0.01 eV at +1 and 0.03 eV at −1.", "At a charge of −1 the defect has more electrons than its kind usually holds. The extra electrons may be trapped on the host's atoms beside it, and no run shows whether they would be lower if trapped far away. The search stops at a charge of −1, though the defect may have room for more electrons. So a level may be missing where the Fermi level is high.", "These further numbers aren't settled. A state at a charge of 0 isn't counted, since a carrier is held only weakly or loosely, and a distortion that wasn't calculated might trap it. If it is counted, then by DD-RSH-CAM's own states, at +1, 0 and −1, the metastable (+1/0) lies 0.60 eV below the conduction-band bottom, and the uncounted state at a charge of 0 misses being stable by 0.17 eV."]}, "run_times": ["HSE06 single point, with a search for lower states, in our DFT code (64 atoms): 76 s on 8 vCPUs (AMD EPYC).", "HSE06 relaxation, with a search for lower states, in our DFT code, 4 runs (64 to 65 atoms): 37 to 500 s each on 8 vCPUs (AMD EPYC).", "HSE06 band edges of the host in our DFT code, 2 runs (4 atoms): 5 to 7 s each on 16 vCPUs (AMD EPYC, Intel Xeon).", "HSE06 relaxation of the host's own cell in our DFT code (4 atoms): 16 s on 8 vCPUs (Intel Xeon).", "DD-RSH-CAM single point, with a search for lower states, in our DFT code (64 atoms): 127 s on 8 vCPUs (AMD EPYC).", "DD-RSH-CAM relaxation, with a search for lower states, in our DFT code, 4 runs (64 to 65 atoms): 60 to 872 s each on 8 vCPUs (AMD EPYC).", "DD-RSH-CAM band edges of the host in our DFT code (4 atoms): 6 s on 16 vCPUs (AMD EPYC).", "DD-RSH-CAM relaxation of the host's own cell in our DFT code (4 atoms): 20 s on 8 vCPUs (Intel Xeon).", "HSE06 single point of a reference in our DFT code (1 atoms): 30 s on 8 vCPUs (AMD EPYC).", "r²SCAN single point, with a search for lower states, in our DFT code, 3 runs (64 to 65 atoms): 21 to 61 s each on 8 vCPUs (AMD EPYC).", "r²SCAN single point of a reference in our DFT code (1 atoms): 5 s on 8 vCPUs (AMD EPYC)."]}